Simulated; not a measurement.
{"formula": "CsRb2Tl3F6", "space_group": "C2/m", "property": "electric field gradients and quadrupole couplings", "method": {"name": "r²SCAN", "program": "dft", "known_error": "In our tests on 74 crystals, 83 quadrupole couplings of various elements lay typically 10% from the measured ones, and within 25% four times in five, though small ones can be far off."}, "notes": ["The gradients are for atoms at rest. Vzz is the tensor's principal value of largest size. A coupling is the size of eQVzz/h, for the isotope's tabulated quadrupole moment Q (Stone, IAEA, INDC(NDS)-0833, 2021). A site's number counts its element's sites in the structure's order.", "Spin–orbit coupling is left out, which can move the gradients at and beside Tl. In our tests it moved some heavy elements' by next to nothing, and Bi's in Bi₂Se₃ by over half.", "We haven't compared a gradient at Tl1 and Tl2 with measurement, so the known error doesn't cover it.", "The remaining notes are on the crystal's structure and ground state.", "Without spin–orbit coupling, the gap in r²SCAN of a halide of Tl or Pb is typically about 10% too narrow.", "With spin–orbit coupling a gap in r²SCAN is usually too narrow, so it needn't be nearer the real one than the gap without."], "values": {"sites": {"Cs": {"Vzz_1e21_V_per_m2": -6.56, "asymmetry": 0.77, "isotope": "133Cs", "quadrupole_coupling_size_MHz": 0.544, "highest_NQR_line_MHz": 0.109}, "Rb": {"Vzz_1e21_V_per_m2": -3.21, "asymmetry": 0.12, "Vzz_axis": "at 33° to its shortest bond (to F)", "isotope": "87Rb", "quadrupole_coupling_size_MHz": 10.4, "highest_NQR_line_MHz": 5.19}, "Tl1": {"Vzz_1e21_V_per_m2": 7.69, "asymmetry": 0.58}, "Tl2": {"Vzz_1e21_V_per_m2": -6.27, "asymmetry": 0.18}, "F1": {"Vzz_1e21_V_per_m2": -0.78, "asymmetry": 0.64}, "F2": {"Vzz_1e21_V_per_m2": 1.52, "asymmetry": 0.27}, "F3": {"Vzz_1e21_V_per_m2": -0.53, "asymmetry": 0.48}}}, "structure": {"cell": {"a": 17.598, "b": 3.985, "c": 8.035, "beta": 103.01}, "sites": [["Cs", "2a", 0, 0, 0], ["Rb", "4i", 0.332, 0, 0.6539], ["Tl", "2c", 0, 0, 0.5], ["Tl", "4i", 0.3294, 0, 0.1661], ["F", "4i", 0.1701, 0, 0.6001], ["F", "4i", 0.1806, 0, 0.1083], ["F", "4i", 0.4913, 0, 0.7302]], "relaxed_in": "r²SCAN", "starting_structure": "a calculated one from the Alexandria database"}, "ground_state": {"method": "r²SCAN", "program": "dft", "energy_above_hull_meV_per_atom": 34, "magnetic_order": "none"}, "run_times": {"this_property": ["r²SCAN single point with electric field gradients (12 atoms, 160 k-points): 28 s on 4 vCPUs (Intel Xeon)."]}}